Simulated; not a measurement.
{"formula": "Sr3AuGa3Ge2", "space_group": "P-62m", "property": "electric field gradients and quadrupole couplings", "method": {"name": "r²SCAN", "program": "dft", "known_error": "These runs use's own PAW data, which differ from the ground state's."}, "notes": ["The gradients are for atoms at rest. Vzz is the tensor's principal value of largest size. A coupling is the size of eQVzz/h, for the isotope's tabulated quadrupole moment Q (Stone, IAEA, INDC(NDS)-0833, 2021).", "Spin–orbit coupling is left out, which can move the gradients at and beside Au. In our tests it moved some heavy elements' by next to nothing, and Bi's in Bi₂Se₃ by over half."], "caution": "Some of these results are doubtful; see the notes after them.", "structure": {"cell": {"a": 7.328, "c": 4.553}, "sites": [["Sr", "3f", 0.4217, 0, 0], ["Au", "1a", 0, 0, 0], ["Ga", "3g", 0.7643, 0, 0.5], ["Ge", "2d", "1/3", "2/3", 0.5]], "relaxed_in": "r²SCAN", "starting_structure": "a calculated one from the Alexandria database"}, "values": {"sites": {"Sr": {"Vzz_1e21_V_per_m2": 2.48, "asymmetry": 0.55, "isotope": "87Sr", "quadrupole_coupling_size_MHz": 18.3, "highest_NQR_line_MHz": 2.97}, "Au": {"Vzz_1e21_V_per_m2": -5.53, "asymmetry": 0.0, "Vzz_axis": "along c", "isotope": "197Au", "quadrupole_coupling_size_MHz": 73.2, "highest_NQR_line_MHz": 36.6}, "Ga": {"Vzz_1e21_V_per_m2": -4.29, "asymmetry": 0.03, "isotope": "69Ga", "quadrupole_coupling_size_MHz": 17.7, "highest_NQR_line_MHz": 8.87}, "Ge": {"Vzz_1e21_V_per_m2": -19.3, "asymmetry": 0.0, "isotope": "73Ge", "quadrupole_coupling_size_MHz": 91.4, "highest_NQR_line_MHz": 15.2}}}, "ground_state": {"method": "r²SCAN", "program": "dft", "energy_above_hull_meV_per_atom": 114, "magnetic_order": "none"}, "notes_on_the_results": {"notes": ["At Au, a coarser mesh of k-points changes the gradient by 5%.", "By Löwdin's projections in the DFT code, Au's d orbitals hold 9.54 electrons, and dxy + dx²−y² − (dxz + dyz)/2 − dz² is +0.07, with z along the axis of Vzz. These counts move charge from anions to cations, so they compare only between sites with like neighbours, and to about 0.03 electron. A positive imbalance makes Vzz more positive, but uneven p orbitals, which aren't counted, often outweigh it.", "The gradient at Au is less sure than the known error says. Those of linear gold(I) were 11 to 38% too small, and those of square-planar gold(III) up to 1.9 mm/s off, most of all where the measured one is near zero.", "At Sr, Ga and Ge, a coarser mesh of k-points may change the gradient by up to a quarter, or by 0.04 × 10²¹ V/m² where it is small."]}, "run_times": {"this_property": ["r²SCAN single point with electric field gradients (9 atoms, 2,178 k-points): 2.5 min on 4 vCPUs (Intel Xeon).", "r²SCAN single point with electric field gradients on a coarser k-mesh as a check (9 atoms, 1,134 k-points): 50 s on 4 vCPUs (Intel Xeon).", "r²SCAN single point (9 atoms, 539 k-points): 25 s on 4 vCPUs (AMD EPYC).", "Together these used 15 vCPU-minutes."]}}